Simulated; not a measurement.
{"formula": "CsBa2LaBr8", "space_group": "Pmmm", "property": "refractive index and optical absorption", "method": {"name": "r²SCAN+rVV10 by independent particles, moved to HSE06's gap, without excitons, local fields, phonons or spin–orbit coupling", "program": "dft", "known_error": "In our tests on 54 crystals with direct gaps over 1.2 eV, it missed the refractive index measured below the gap by 3% on average, while Abbe numbers were about a quarter too high, and absorption near the edge was often only half the measured."}, "notes": ["r²SCAN+rVV10 misplaces the f levels of La, so the transitions from or to them are unreliable.", "The onsets rest on HSE06's gap, which is too narrow in such halides, and leave out excitons, which lower a real edge and so take back part of that error. In our tests on five, that gap lay from 1.5 eV under the measured edge of absorption to 0.3 above it.", "Coordinates of k are in the reciprocal axes of the conventional cell.", "The remaining notes are on the crystal's structure and ground state.", "The gap of a halide in r²SCAN+rVV10 is typically 25 to 35% too narrow, by our tests."], "values": {"refractive_index_at_long_wavelengths": 1.78, "electronic_permittivity": 3.17, "refractive_index_at_589_nm": 1.81, "refractive_index_at_589_nm_by_polarisation": {"along a": 1.8, "along b": 1.82, "along c": 1.82}, "birefringence_at_long_wavelengths": 0.014, "birefringence_at_589_nm": 0.015, "abbe_number": 35, "onset_of_direct_absorption_at_1_per_μm_eV": 5.0, "onset_above_band_gap_eV": 0.55, "onset_of_direct_absorption_at_10_per_μm_eV": 5.89, "direct_absorption_at_589_nm_per_μm": 0, "efficiency_of_an_ideal_solar_cell_0.5_μm_thick_by_direct_absorption_percent": 0.0}, "structure": {"cell": {"a": 5.517, "b": 7.696, "c": 10.622}, "sites": [["Cs", "1a", 0, 0, 0], ["Ba", "2t", 0.5, 0.5, 0.2478], ["La", "1c", 0, 0, 0.5], ["Br", "2o", 0.5, 0.2656, 0], ["Br", "2p", 0.5, 0.2227, 0.5], ["Br", "4u", 0, 0.2529, 0.283]], "relaxed_in": "r²SCAN+rVV10", "starting_structure": "a calculated one from the Alexandria database"}, "ground_state": {"method": "r²SCAN+rVV10", "program": "dft", "energy_above_hull_meV_per_atom": 75, "magnetic_order": "none"}, "notes_on_the_results": {"notes": ["Every transition is moved up by 1.35 eV, which makes the least direct gap 4.46 eV, as in HSE06. That is also its band gap, to within 0.02 eV.", "The transition across r²SCAN+rVV10's least direct gap, at the zone-boundary point k = (0, 0, 0.5), is forbidden or nearly so: its Kane energy 2|p|²/m is under 0.01 eV. The first transition at that point whose mean Kane energy is 1 eV or more lies 1.86 eV higher.", "Direct absorption that is under 1 per μm, but can still matter in a thick piece, begins at the least direct gap of 4.46 eV.", "Some polarisation reaches 1 per μm at 4.96 eV, and at 5.10 eV all of them do, a spread of 0.14 eV. By axis, it is first reached at 4.96 eV along a, 5.10 eV along b and 4.98 eV along c.", "Up to 11 eV, the mean ε₂, smoothed by 0.1 eV, has peaks of 5.0 at 8.3 eV and 5.0 at 9.0 eV.", "The remaining notes are on the crystal's structure and ground state.", "The crystal's relaxation began in space group P2/m with 12 atoms in the primitive cell, and ended within 0.03 Å of the higher symmetry of space group Pmmm."]}, "run_times": {"this_property": ["HSE06 single point with band energies (12 atoms, 12 k-points, bands at 7 k-points): 12 s on 16 vCPUs (Intel Xeon).", "r²SCAN+rVV10 single point with independent-particle optics (12 atoms, 40 k-points, 146 bands, k·p interpolation between the k-points): 42 s on 4 vCPUs (AMD EPYC).", "r²SCAN+rVV10 single point with independent-particle optics (12 atoms, 40 k-points, 1 k-point for the optics, 53 empty bands): 21 s on 4 vCPUs (AMD EPYC).", "Together these used 7.4 vCPU-minutes."]}}